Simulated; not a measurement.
{"formula": "FeCoAlSi", "space_group": "Pmmm", "property": "relaxed structure and formation energy", "method": {"name": "r²SCAN", "program": "dft", "known_error": "On magnetic metals in our tests, it missed measured formation enthalpies by 0.08 eV per atom and volumes by 2% on average. Its competing phases and elements may have used any of our builds. Put on one zero, their energies agreed within 0.13 meV per atom in nine of ten, but about one magnetic run in fifty ended in another state."}, "notes": ["A learned potential took the relaxation's first steps, and DFT finished it. No distortion of lower symmetry was looked for, except any that an order of spins or orbitals brings, so the crystal may be unstable against one.", "The hull is built from a list of measured and predicted phases of these elements, in the same method. Most of those were relaxed by a learned potential and then loosely by DFT, which in a few left the potential's cell as it was.", "In our tests the cohesive energies of 22 transition metals missed by 0.4 eV per atom on average, and a compound carries its elements' errors in proportion.", "The states at the Fermi level are averaged over about 0.1 eV.", "Our list of phases has no other structure of this formula, so none was compared.", "r²SCAN puts the magnetic metals Cr, Fe and Co too low in energy beside many of their compounds, so one that has been made can seem unstable, most of all where that element is among its competing phases. In our tests, the formation energies of CoSb, Co₂P, Zr₂Co, HfCo₂, FeGe, FeSi and Cr₃Si lay about 0.1 to 0.2 eV per atom above measured ones, but those of Pt's alloys with Cr or Fe (CrPt₃, FePt, FePt₃ and Fe₃Pt) lay about as far below."], "caution": "Some of these results are doubtful; see the notes after them.", "structure": {"cell": {"a": 2.809, "b": 3.881, "c": 3.913}, "sites": [["Fe", "1a", 0, 0, 0], ["Co", "1g", 0, 0.5, 0.5], ["Al", "1d", 0.5, 0, 0.5], ["Si", "1f", 0.5, 0.5, 0]], "relaxed_in": "r²SCAN", "before_relaxation": {"source": "a calculated one from the Alexandria database", "space_group": "Pmmm", "cell": {"a": 2.836, "b": 3.915, "c": 3.951}, "sites": [["Fe", "1a", 0, 0, 0], ["Co", "1g", 0, 0.5, 0.5], ["Al", "1d", 0.5, 0, 0.5], ["Si", "1f", 0.5, 0.5, 0]]}}, "values": {"formation_energy_eV_per_atom": -0.399, "energy_above_hull_meV_per_atom": 22, "cohesive_energy_eV_per_atom": 4.81, "band_gap_eV": 0.0, "states_at_fermi_level_per_eV_per_atom": 0.13, "unenhanced_sommerfeld_coefficient_mJ_per_K2_per_mol_of_atoms": 0.32, "density_g_per_cm3": 6.61, "volume_Å3_per_atom": 10.66, "magnetic_order": "ferromagnetic", "kind_of_order_is_decided_in_this_method": false, "net_moment_μB_per_formula_unit": 0.16, "dimensions_of_bonding": 3, "is_polar": false, "nearest_neighbours_Å": {"Co–Al": 2.4, "Fe–Si": 2.4}, "neighbours": {"Fe": "4 Si at 2.40 Å, 4 Al at 2.41 Å, 4 Co at 2.76 Å and 2 Fe at 2.81 Å", "Co": "4 Al at 2.40 Å, 4 Si at 2.41 Å, 4 Fe at 2.76 Å and 2 Co at 2.81 Å", "Al": "4 Co at 2.40 Å, 4 Fe at 2.41 Å, 4 Si at 2.76 Å and 2 Al at 2.81 Å", "Si": "4 Fe at 2.40 Å, 4 Co at 2.41 Å, 4 Al at 2.76 Å and 2 Si at 2.81 Å"}, "lowest_mixture_of_other_formulas": [{"formula": "Co6Al5Si", "space_group": "Cmmm", "share_of_atoms": 0.5, "formation_energy_eV_per_atom": -0.538, "structure_is_from": "Alexandria"}, {"formula": "Fe6AlSi5", "space_group": "Immm", "share_of_atoms": 0.5, "formation_energy_eV_per_atom": -0.302, "structure_is_by_analogy": true}], "energy_above_that_mixture_meV_per_atom": 22}, "notes_on_the_results": {"notes": ["The formation energy is relative to ferromagnetic bcc Fe, ferromagnetic fcc Co (lower in r²SCAN than its usual form), fcc Al and diamond Si.", "The magnetic order is undecided, since the lowest states are too close to rank with confidence. DFT often gives a metal weak moments that the real one lacks, so this one's may not be real.", "Its electrons could fill whole bands, but these overlap the next by at least 1.65 eV."]}, "run_times": {"relaxation_and_ground_state": ["The learned potential PET-OMat, first guess at the structure, which DFT may not use (4 atoms): 10 s on 4 vCPUs (AMD EPYC).", "r²SCAN single point, 18 runs: from 7 s (4 atoms, 980 k-points, light settings) to 22 s (8 atoms, 512 k-points, spin-polarised, light settings) on 4 vCPUs (AMD EPYC), summing to 4.3 min.", "r²SCAN single point, 4 runs (8 atoms, spin-polarised): from 7 s (512 k-points, light settings) to 22 s (2,448 k-points) on 16 vCPUs (AMD EPYC), summing to 45 s.", "r²SCAN relaxation, 6 runs (spin-polarised): from 8 s (4 atoms, 840 k-points, 5 steps) to 33 s (8 atoms, 2,448 k-points, 5 steps) on 16 vCPUs (AMD EPYC), summing to 1.9 min.", "r²SCAN single point with band energies (4 atoms, 4,896 k-points, bands at 729 k-points, spin-polarised): 16 s on 16 vCPUs (AMD EPYC).", "Together these used 65 vCPU-minutes."]}}